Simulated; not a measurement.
{"formula": "Ag2GaBS4", "space_group": "I-4", "property": "band gap", "method": {"name": "HSE06, without phonons or spin–orbit coupling, but for the values that name the coupling", "program": "dft", "known_error": "In our tests on 80 compounds of Cu or Ag, HSE06 missed the measured gap by 0.35 eV on average, and was usually too narrow."}, "notes": ["HSE06's band edges were sought on its k-mesh, at points where the ground state's bands lie at or near their edges, and where its own levels pointed to a narrower gap. So a place that symmetry doesn't fix is usually taken from those bands, and is only rough.", "Coordinates of k are in the reciprocal axes of the conventional cell."], "structure": {"cell": {"a": 5.612, "c": 9.538}, "sites": [["Ag", "2a", 0, 0, 0], ["Ag", "2c", 0, 0.5, 0.25], ["Ga", "2b", 0, 0, 0.5], ["B", "2d", 0, 0.5, 0.75], ["S", "8g", 0.1852, 0.2802, 0.637]], "relaxed_in": "r²SCAN", "starting_structure": "a calculated one from the Alexandria database"}, "values": {"band_gap_eV": 2.82, "gap_type": "indirect", "valence_top_at": "near k = (0.57, 0.02, 0.02)", "conduction_bottom_at": "Γ", "least_direct_gap_eV": 2.95, "least_direct_gap_at": "Γ", "band_gap_with_spin_orbit_eV": 2.8}, "ground_state": {"method": "r²SCAN", "program": "dft", "energy_above_hull_meV_per_atom": 20, "band_gap_eV": 2.11, "magnetic_order": "none"}, "notes_on_the_results": {"notes": ["The gap with spin–orbit coupling is HSE06's, less the 0.02 eV that the coupling takes from the gap in r²SCAN on this structure."]}, "run_times": {"this_property": ["HSE06 single point with band energies (8 atoms, 4×4×4 k-mesh, bands at 1 k-point): 17 s on 16 vCPUs (AMD EPYC).", "r²SCAN+SOC single point with band energies (8 atoms, 4×4×4 k-mesh, with a search for the band edges): 56 s on 16 vCPUs (AMD EPYC).", "Together these used 19 vCPU-minutes.", "Of these, the runs added for a study of the band edges with spin–orbit coupling used 15 vCPU-minutes."]}}